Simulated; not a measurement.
{"formula": "CoRh5Ir4", "space_group": "P4/mmm", "property": "orbital make-up of the electronic states", "method": {"name": "r²SCAN, with Löwdin's projections of the states", "program": "our DFT code", "known_error": "In our tests on 61 crystals, our DFT code and VASP agreed within 0.05 eV on a centre and 1 point on a share nine times in ten, but another choice of orbitals often changes a share by 10 to 60% of itself, and typically moves a centre by 0.1 eV, or by 0.3 for an early metal's d and 0.7 for a metal's p."}, "notes": ["Our DFT code projects the states on free atoms' orbitals, made orthogonal by Löwdin's method, and our own script averages over energy, so counts and shares are approximate.", "A shell's centre is the mean energy of the middle 80% of its filled states, over all its element's atoms, and its marks are the means around their 10% and 90% points. Its count includes its share of the bonds, so a formally empty shell has one too.", "Energies are from the Fermi level, and states are counted down to −12 eV. A shell may have gaps between its marks, so its centre is a mean and needn't be a level. Weight in a distant band can pull a mark far out, and the centre too.", "Densities of states are of both spins, and are converged to about 5%, except beside narrow peaks and in dips. Those at the Fermi level are averaged over about 0.1 eV, so beside a steep edge they take in its tail.", "The rest of the states lies in shells that aren't named, such as most elements' outer s, or in no orbital, as between the atoms. Most metals' empty p shells aren't projected on, so their neighbours' counts and shares take in part of that weight.", "These states are calculated without spin–orbit coupling, which would split Ir 5d.", "The remaining notes are on the crystal's structure and ground state.", "r²SCAN puts the magnetic metals Cr, Fe and Co too low in energy beside many of their compounds, so one that has been made can seem unstable, most of all where that element is among its competing phases.", "r²SCAN can give a metal moments that are too large, or that the real one lacks, and can choose the wrong order."], "structure": {"cell": {"a": 2.695, "c": 18.845}, "sites": [["Co", "1a", 0, 0, 0], ["Rh", "1d", 0.5, 0.5, 0.5], ["Rh", "2h", 0.5, 0.5, 0.0932], ["Rh", "2h", 0.5, 0.5, 0.2962], ["Ir", "2g", 0, 0, 0.1948], ["Ir", "2g", 0, 0, 0.3983]], "relaxed_in": "r²SCAN", "starting_structure": "a calculated one from the Alexandria database"}, "values": {"filled_shells": {"Co 3d": {"electrons_per_atom": 7.6, "centre_eV": -2.98, "lower_mark_eV": -5.0, "upper_mark_eV": -0.7}, "Rh 4d": {"electrons_per_atom": 8.2, "centre_eV": -3.33, "lower_mark_eV": -6.1, "upper_mark_eV": -0.8}, "Ir 5d": {"electrons_per_atom": 7.8, "centre_eV": -3.7, "lower_mark_eV": -6.3, "upper_mark_eV": -0.8}}, "states_at_the_fermi_level_per_eV_per_atom": 1.07, "mean_states_per_eV_per_atom_in_ranges_from_the_fermi_level": {"−1.5 to 0 eV": 1.1, "−0.3 to 0 eV": 1.02, "0 to 0.3 eV": 1.15, "0 to 1.5 eV": 1.08}, "shares_at_the_fermi_level_percent": {"Rh 4d": 46, "Ir 5d": 40, "Co 3d": 9, "the rest": 5}, "states_at_the_fermi_level_per_eV_per_atom_of_its_element": {"Co 3d": 0.97, "Rh 4d": 0.98, "Ir 5d": 1.07}}, "ground_state": {"method": "r²SCAN", "program": "our DFT code", "energy_above_hull_meV_per_atom": 30, "magnetic_order": "antiferromagnetic"}, "notes_on_the_results": {"notes": ["Within 1.5 eV of the Fermi level the density of states, per eV and atom and averaged over about 0.1 eV, is highest (1.48) at +0.65 eV. Within 1.5 eV of the Fermi level it is lowest (0.33) at the upper end of that range."]}, "run_times": {"this_property": ["Our DFT code, r²SCAN single point with density of states (20 atoms, 507 k-points, 1,728-point k-mesh for the density of states, spin-polarised): 79 s on 16 vCPUs (AMD EPYC)."]}}